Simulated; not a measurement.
{"material": "amorphous Ge₃₉As₂₄Se₃₇", "family": "selector and phase-change alloys", "design": {"base": "As", "second": "Ge", "second_percent": 39, "third": "Se", "third_percent": 37, "fourth": null, "fourth_percent": 0}, "nominal_atomic_percent": {"As": 24.0, "Ge": 39.0, "Se": 37.0}, "method": "A learned potential (a NEP) cooled 6 melts of about 100 atoms (starting temperature 1200 K) at 0.7 K/ps, under 0.3 GPa, and another, PET-MAD, annealed them. r²SCAN+rVV10 then relaxed each glass's atoms and volume at 0 K. The melts were cooled under a load, which was chosen to bring six trial glasses near their measured densities. So fast a quench leaves more disorder than a real glass has, and the composition may really crystallise or unmix. VASP then calculated the cells in r²SCAN+rVV10 at one k-point, without spin. A cell counts as relaxed if no force is over 0.15 eV/Å. A learned potential proposes how the ions follow a strain or a field, and directions in which it slides are pinned. That can leave one cell's modulus a fifth too high. The moduli are Voigt's averages, an upper bound. Neighbours are counted within 0.4 Å of the sum of their covalent radii but not across four-membered rings, and their means are over the atoms. The mean bond length averages each kind of bond's median. The formation energy is from the elements' crystals and molecules, whose runs had their own cutoff and k-meshes, with no correction. The electrons' responses are plain r²SCAN's. The spectrum is of independent electrons on a finer mesh, with the empty bands raised by HSE06's shift. Tauc's line is fitted where α is 100,000 to 400,000 per cm. The index is at 1550 nm, from that spectrum alone. The index leaves out the defects' absorption, below the Tauc gap or under 0.25 eV in r²SCAN. A nearly gapless cell's index can be a fifth from the others'.", "check_against_measurements": {"summary": "Against measurements on chalcogenide films and glasses, this method's mean error, and its root-mean-square error in a change, were: density 3% low and 4% (32 cases, and 1 with no value); Young's modulus 14% low and 20% (32 cases); index 7% high and 11% (18 cases); dielectric constant κ 4% high and 24% (8 cases, and 2 with no value); Tauc gap 22% low and 29% (27 cases). Over amorphous materials of all sorts, they were 1% high and 2% for 50 bond lengths, and 1% high and 13% for 53 coordination numbers. Between like materials the Tauc gap did no better than predicting no change. There were too few cases to judge dielectric constant κ. No formation energy or thermal conductivity was compared.", "properties": {"density": {"bar": "met", "least_change_taken_as_resolved": "10%"}, "Young's modulus": {"bar": "missed, with an error in a change of 20%, against a bar of 13% and 44% for predicting no change", "least_change_taken_as_resolved": "22%"}, "refractive index": {"bar": "missed, with an error in a change of 11%, against a bar of 3.5% and 22% for predicting no change", "least_change_taken_as_resolved": "13%"}, "mean bond length": {"bar": "missed, with an error in a change of 2.7% among films, against a bar of 2% and 22% for predicting no change", "least_change_taken_as_resolved": "4%"}, "mean coordination number": {"bar": "missed, with an error in a change of 13% (15% among films), against a bar of 10% and 69% for predicting no change", "least_change_taken_as_resolved": "17%"}}, "failed": {"Tauc gap, between like materials": "an error in a change of 29%, against a bar of 9% and 24% for predicting no change"}}, "remarks": ["Tauc's line is fitted to the cells' mean r²SCAN spectrum of independent electrons, raised by that much, where α is 100,000 to 400,000 cm⁻¹."], "density_g_per_cm3": {"mean": 4.802, "standard_error": 0.026, "cells": 6}, "youngs_modulus_gpa": {"mean": 35.61, "standard_error": 0.838, "cells": 5}, "refractive_index": {"mean": 3.919, "standard_error": 0.1, "cells": 4}, "static_dielectric_constant": {"mean": 19.778, "standard_error": 1.602, "cells": 4}, "tauc_gap_ev": {"mean": 0.661, "standard_error": 0.09, "cells": 4}, "mean_coordination": {"mean": 3.033, "standard_error": 0.007, "cells": 6}, "mean_bond_length_angstrom": {"mean": 2.456, "standard_error": 0.002, "cells": 6}, "formation_energy_ev_per_atom": {"mean": -0.06, "standard_error": 0.002, "cells": 6}, "reuss_lower_bound_on_youngs_modulus_gpa": 33.004, "neighbours": {"As": {"As": {"number": 1.222, "median_distance_angstrom": 2.477}, "Ge": {"number": 1.632, "median_distance_angstrom": 2.485}, "Se": {"number": 0.236, "median_distance_angstrom": 2.427}}, "Ge": {"As": {"number": 1.004, "median_distance_angstrom": 2.485}, "Ge": {"number": 0.752, "median_distance_angstrom": 2.513}, "Se": {"number": 1.987, "median_distance_angstrom": 2.43}}, "Se": {"As": {"number": 0.153, "median_distance_angstrom": 2.427}, "Ge": {"number": 2.095, "median_distance_angstrom": 2.43}}}, "spectrum": {"note": "Near and below the gap it includes the defect states that so fast a quench leaves.", "photon_energy_ev": [0.2, 0.7, 1.2, 1.7, 2.2, 2.7, 3.2, 3.7], "epsilon_2": [0.0, 0.551, 4.869, 6.004, 7.635, 9.704, 10.684, 12.064]}, "notes_on_the_results": {"remarks": ["Cell 3 gave no elastic constants. They came out unstable, which this method's noise can cause.", "HSE06's highest filled and lowest empty levels at Γ, which may be a defect's, lie 0.67, 0.82, 0.80, 0.94 eV apart in the cells. It puts the six levels on each side of the gap 0.35 eV further apart, on average, than r²SCAN does.", "The cells' own indices are 4.059, 3.646, 3.871, 4.085, and those cells' mean density is 4.813 g/cm³.", "These cells' mean spectrum absorbs at the index's wavelength (α is about 20,000 cm⁻¹), so that figure is the real part."]}, "run_times": ["melt and quench on a learned NEP in LAMMPS, and an anneal on PET-MAD-S 1.6, 6 runs (100 atoms): 1,616 to 1,730 s each on 4 vCPUs (AMD EPYC).", "r²SCAN+rVV10 relaxation in VASP, 6 runs (100 atoms): 776 to 1,259 s each on 16 vCPUs (AMD EPYC, Intel Xeon).", "r²SCAN response to a field in VASP, 4 runs (100 atoms): 1,705 to 5,195 s each on 16 vCPUs (AMD EPYC, Intel Xeon).", "r²SCAN+rVV10 force constants in VASP, 4 runs (100 atoms): 353 to 937 s each on 16 vCPUs (AMD EPYC, Intel Xeon).", "r²SCAN+rVV10 elastic constants in VASP, 5 runs (100 atoms): 860 to 1,208 s each on 16 vCPUs (AMD EPYC, Intel Xeon).", "HSE06 levels in VASP, 4 runs (100 atoms): 171 to 210 s each on 16 vCPUs (AMD EPYC).", "r²SCAN optical spectrum in VASP, 4 runs (100 atoms): 552 to 599 s each on 16 vCPUs (AMD EPYC).", "r²SCAN+rVV10 elastic constants in VASP, with no result: 1,540 s on 16 vCPUs (AMD EPYC)."]}